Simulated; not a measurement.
{"formula": "YSbO4", "space_group": "P2_1/c", "property": "elastic stiffness", "method": {"name": "r²SCAN, from the stresses under strains of about 1% with the atoms relaxed, at 0 K", "program": "dft", "known_error": "In our tests of r²SCAN on semiconductors and insulators without moments, the bulk modulus was typically 6% from the measured one (167 crystals), and the shear modulus 4%, mostly too high (57)."}, "notes": ["The constants are the independent ones, in Voigt's notation, with x along a and y in the plane of a and b.", "The values leave out spin–orbit coupling.", "The remaining notes are on the crystal's structure and ground state.", "The gap in r²SCAN is typically 20 to 30% too narrow, by our tests."], "structure": {"cell": {"a": 7.585, "b": 5.345, "c": 7.482, "beta": 98.85}, "sites": [["Y", "4e", 0.1457, 0.2253, 0.3903], ["Sb", "4e", 0.3368, 0.7313, 0.1935], ["O", "4e", 0.1144, 0.5237, 0.1745], ["O", "4e", 0.1776, 0.0095, 0.1203], ["O", "4e", 0.3304, 0.6213, 0.9395], ["O", "4e", 0.4338, 0.0929, 0.8068]], "relaxed_in": "r²SCAN", "starting_structure": "a calculated one from the Alexandria database"}, "values": {"bulk_modulus_GPa": null, "shear_modulus_GPa": null, "young_modulus_GPa": null, "poisson_ratio": null, "elastically_stable": false, "elastic_constants_GPa": {"C11": 237, "C12": 98.5, "C13": 87.4, "C22": 317, "C23": 103, "C33": 316, "C44": 104, "C55": 70.7, "C66": -12.7, "C15": 19.3, "C25": 21.9, "C35": 0.9, "C46": -0.4}, "density_g_per_cm3": 6.09}, "ground_state": {"method": "r²SCAN", "program": "dft", "energy_above_hull_meV_per_atom": 0, "magnetic_order": "none"}, "notes_on_the_results": {"notes": ["The crystal is mechanically unstable, and has no moduli: the strain ε₆ lowers its energy."]}, "run_times": {"this_property": ["r²SCAN relaxation in a fixed cell for the elastic constants, 9 runs (24 atoms, 72 k-points): from 8 s (1 step) to 39 s (5 steps) on 16 vCPUs, summing to 3.5 min."]}}